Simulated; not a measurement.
{"formula": "Sr3Rh2Ga9", "space_group": "Immm", "property": "electric field gradients and quadrupole couplings", "method": {"name": "r²SCAN", "program": "dft", "known_error": "In our tests on 74 crystals, 83 quadrupole couplings of various elements lay typically 10% from the measured ones, and within 25% four times in five, though small ones can be far off."}, "notes": ["The gradients are for atoms at rest. Vzz is the tensor's principal value of largest size. A coupling is the size of eQVzz/h, for the isotope's tabulated quadrupole moment Q (Stone, IAEA, INDC(NDS)-0833, 2021). A site's number counts its element's sites in the structure's order."], "caution": "Some of these results are doubtful; see the notes after them.", "values": {"sites": {"Sr1": {"Vzz_1e21_V_per_m2": -5.84, "asymmetry": 0.27, "isotope": "87Sr", "quadrupole_coupling_size_MHz": 43.1, "highest_NQR_line_MHz": 7.14}, "Sr2": {"Vzz_1e21_V_per_m2": -1.22, "asymmetry": 0.24, "isotope": "87Sr", "quadrupole_coupling_size_MHz": 9.01, "highest_NQR_line_MHz": 1.49}, "Rh": {"Vzz_1e21_V_per_m2": 4.57, "asymmetry": 0.36}, "Ga1": {"Vzz_1e21_V_per_m2": -6.41, "asymmetry": 0.66, "Vzz_axis": "along c", "isotope": "69Ga", "quadrupole_coupling_size_MHz": 26.5, "highest_NQR_line_MHz": 14.2}, "Ga2": {"Vzz_1e21_V_per_m2": -5.96, "asymmetry": 0.39, "Vzz_axis": "along a", "isotope": "69Ga", "quadrupole_coupling_size_MHz": 24.7, "highest_NQR_line_MHz": 12.6}, "Ga3": {"Vzz_1e21_V_per_m2": -9.46, "asymmetry": 0.52, "Vzz_axis": "towards a neighbouring Rh", "isotope": "69Ga", "quadrupole_coupling_size_MHz": 39.1, "highest_NQR_line_MHz": 20.4}}}, "structure": {"cell": {"a": 4.322, "b": 10.314, "c": 12.743}, "sites": [["Sr", "2a", 0, 0, 0], ["Sr", "4i", 0, 0, 0.3144], ["Rh", "4h", 0, 0.2319, 0.5], ["Ga", "2d", 0.5, 0, 0.5], ["Ga", "8l", 0, 0.2844, 0.1159], ["Ga", "8l", 0, 0.3461, 0.3264]], "relaxed_in": "r²SCAN", "starting_structure": "a calculated one from the Alexandria database"}, "ground_state": {"method": "r²SCAN", "program": "dft", "energy_above_hull_meV_per_atom": 77, "magnetic_order": "none"}, "notes_on_the_results": {"notes": ["By Löwdin's projections, Ga1's p orbital along the axis of Vzz holds 0.74 electrons, and the two across it 0.65 each on average; Ga2's p orbital along the axis of Vzz holds 0.79 electrons, and the two across it 0.70 each on average; Ga3's p orbital along the axis of Vzz holds 0.77 electrons, and the two across it 0.64 each on average. These counts move charge from anions to cations, so they compare only between sites with like neighbours, and to about 0.03 electron. In our tests an imbalance of under 0.2 electron followed the gradient poorly.", "At Sr1, Sr2 and Rh, a coarser mesh of k-points may change the gradient by up to a quarter, or by 0.04 × 10²¹ V/m² where it is small."]}, "run_times": {"this_property": ["r²SCAN single point with electric field gradients, 2 runs (14 atoms): 10 s (324 k-points) and 22 s (675 k-points) on 16 vCPUs.", "r²SCAN single point (14 atoms, 324 k-points): 10 s on 16 vCPUs (AMD EPYC).", "Together these used 11 vCPU-minutes."]}}